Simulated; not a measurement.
{"formula": "Na3WF8", "space_group": "C2/c", "property": "electric field gradients and quadrupole couplings", "method": {"name": "r²SCAN+U (U = 3 eV on W)", "program": "dft", "known_error": "In our tests on 74 crystals, none a known magnet or with a U, 83 quadrupole couplings lay typically 10% from the measured ones, but small ones can be far off, and in four salts with nearly degenerate d orbitals Fe's Mössbauer splittings were mostly 1.6 to 3 times too large."}, "notes": ["The gradients are for atoms at rest. Vzz is the tensor's principal value of largest size. A coupling is the size of eQVzz/h, for the isotope's tabulated quadrupole moment Q (Stone, IAEA, INDC(NDS)-0833, 2021). A site's number counts its element's sites in the structure's order.", "Spin–orbit coupling is left out, which can move the gradients at and beside W. In our tests it moved some heavy elements' by next to nothing, and Bi's in Bi₂Se₃ by over half.", "We haven't compared a gradient at W with measurement, so the known error doesn't cover it.", "The gradients are those of the magnetic state, whose order, uneven filling of the orbitals or slight distortion can give a site a gradient or an asymmetry that the structure's symmetry forbids. Where it makes a site's atoms differ, the largest is given. An NQR line leaves out the hyperfine field of that order, which would split it.", "The remaining notes are on the crystal's structure and ground state.", "The gap in r²SCAN+U may be too narrow, but a U on Mo or W can also open a gap in a crystal that is really a metal.", "The magnetic orders were compared without spin–orbit coupling, which is strong on W, and can change which is lowest.", "r²SCAN+U can choose the wrong magnetic order, or give one to a crystal that really has none.", "A U can give moments to a compound with one d electron that really has none, as it does the metal SrVO₃, and VO₂, whose ions really pair."], "caution": "Some of these results are doubtful; see the notes after them.", "values": {"sites": {"Na1": {"Vzz_1e21_V_per_m2": 1.64, "asymmetry": 0.51, "Vzz_axis": "at 75° to its shortest bond (to F)", "isotope": "23Na", "quadrupole_coupling_size_MHz": 4.13, "highest_NQR_line_MHz": 2.16}, "Na2": {"Vzz_1e21_V_per_m2": -0.4, "asymmetry": 0.85, "Vzz_axis": "at 40° to its shortest bond (to F)", "isotope": "23Na", "quadrupole_coupling_size_MHz": 1.02, "highest_NQR_line_MHz": 0.566}, "W": {"Vzz_1e21_V_per_m2": -21.5, "asymmetry": 0.46}, "F1": {"Vzz_1e21_V_per_m2": 11.7, "asymmetry": 0.17}, "F2": {"Vzz_1e21_V_per_m2": 13.1, "asymmetry": 0.05}, "F3": {"Vzz_1e21_V_per_m2": 12.3, "asymmetry": 0.1}, "F4": {"Vzz_1e21_V_per_m2": 11.8, "asymmetry": 0.05}}}, "structure": {"cell": {"a": 11.446, "b": 5.3, "c": 11.13, "beta": 120.48}, "sites": [["Na", "4c", 0.25, 0.25, 0], ["Na", "8f", 0.1341, 0.243, 0.6004], ["W", "4e", 0, 0.3166, 0.25], ["F", "8f", 0.0591, 0.4696, 0.9202], ["F", "8f", 0.0641, 0.1323, 0.1397], ["F", "8f", 0.1568, 0.112, 0.3905], ["F", "8f", 0.1662, 0.4889, 0.7846]], "relaxed_in": "r²SCAN+U (U = 3 eV on W)", "starting_structure": "a guess, made by putting other elements into another crystal's structure, and relaxing or resizing it with learned potentials"}, "ground_state": {"method": "r²SCAN+U", "program": "dft", "energy_above_hull_meV_per_atom": 0, "magnetic_order": "ferromagnetic", "kind_of_order_is_decided_in_this_method": false}, "notes_on_the_results": {"notes": ["Where the asymmetry is near 1, Vzz's sign and axis say little.", "The remaining notes are on the crystal's structure and ground state.", "The magnetic order is undecided, since the lowest states are too close to rank with confidence.", "The gap depends on the order: in r²SCAN+U and on the same k-points, another state, with opposed spins and no net moment, has a gap that is 0.09 eV wider.", "The electrons with a U may settle in several states, and this is the lowest that a search found in this cell."]}, "run_times": {"this_property": ["r²SCAN+U single point with electric field gradients (24 atoms, 144 k-points, spin-polarised): 49 s on 16 vCPUs (Intel Xeon)."]}}